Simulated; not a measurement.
{"formula": "ZnGaAlTe3Se", "space_group": "P1", "property": "Seebeck coefficient against doping and temperature", "of": {"carriers": "holes"}, "method": {"name": "Boltzmann equation at a constant relaxation time, on HSE06's bands with spin–orbit coupling, as our own script fitted them to its levels and r²SCAN's", "program": "The DFT code and BoltzTraP2 26.3.1", "known_error": "In our only tests with gaps over 1 eV in r²SCAN, on three oxides and TiCoSb, whose gaps reach 2.2 eV, it fell short of all 14 measured coefficients, typically by a third."}, "notes": ["BoltzTraP2 interpolated the bands from 549 k-points that symmetry leaves distinct, and misses further points near the edges by about 1 meV.", "Each mass is that of one parabolic band with as many holes and the same conductivity or Seebeck coefficient.", "The values without an axis are for grains of all orientations side by side. In so low a symmetry the axes are the conductivity's principal ones, which are found anew at each doping and temperature.", "While one sign of carrier conducts, the coefficient depends on how the relaxation time changes with energy, and not on its length. The second set of values has scattering in proportion to the density of states, which in doped crystals missed measurements by more, nearly always falling short, and sometimes had the wrong sign.", "Doping only moves the Fermi level in the static crystal's bands, which is crude at 10²¹ per cm³. Phonon drag and polarons are left out, and whether the crystal can be so doped or so heated isn't calculated.", "The remaining notes are on the crystal's structure and ground state.", "The gap in r²SCAN+rVV10 is typically 20 to 30% too narrow, by our tests.", "With spin–orbit coupling a gap in r²SCAN+rVV10 is usually too narrow, so it needn't be nearer the real one than the gap without."], "caution": "Some of these results are doubtful; see the notes after them.", "values": {"net_doping_per_cm3": [1e+18, 1e+19, 1e+20, 1e+21], "seebeck_coefficient_microvolt_per_K": {"300 K": [407, 222, 103, 45], "600 K": [550, 356, 193, 87], "900 K": [640, 443, 260, 118]}, "seebeck_coefficient_with_scattering_by_density_of_states_microvolt_per_K": {"300 K": [326, 142, 30, 9], "600 K": [441, 247, 90, 22], "900 K": [519, 323, 146, 39]}, "seebeck_coefficient_by_axis_microvolt_per_K": {"best conducting": {"300 K": [402, 216, 94, 48], "600 K": [538, 345, 183, 90], "900 K": [630, 434, 254, 120]}, "second": {"300 K": [406, 221, 104, 42], "600 K": [550, 356, 193, 82], "900 K": [638, 442, 258, 115]}, "third": {"300 K": [445, 260, 136, 47], "600 K": [599, 404, 228, 88], "900 K": [674, 476, 286, 121]}}, "conductivity_over_relaxation_time_1e18_per_ohm_m_s": {"300 K": [0.063, 0.59, 4.4, 34], "600 K": [0.047, 0.46, 4.1, 33], "900 K": [0.04, 0.39, 3.7, 31]}, "conductivity_over_relaxation_time_by_axis_1e18_per_ohm_m_s": {"best conducting": {"300 K": [0.098, 0.91, 6.3, 44], "600 K": [0.068, 0.66, 5.7, 43], "900 K": [0.055, 0.54, 5.0, 41]}, "second": {"300 K": [0.076, 0.71, 5.3, 40], "600 K": [0.057, 0.56, 5.0, 39], "900 K": [0.048, 0.48, 4.5, 36]}, "third": {"300 K": [0.015, 0.15, 1.5, 18], "600 K": [0.016, 0.16, 1.7, 17], "900 K": [0.016, 0.16, 1.7, 16]}}, "undoped_seebeck_coefficient_microvolt_per_K": {"900 K": -174}, "undoped_seebeck_coefficient_with_scattering_by_density_of_states_microvolt_per_K": {"900 K": -441}, "undoped_seebeck_coefficient_by_axis_microvolt_per_K": {"best conducting": {"900 K": -81}, "second": {"900 K": -117}, "third": {"900 K": -484}}, "undoped_conductivity_over_relaxation_time_1e18_per_ohm_m_s": {"900 K": 2.9e-05}, "undoped_conductivity_over_relaxation_time_by_axis_1e18_per_ohm_m_s": {"best conducting": {"900 K": 3.7e-05}, "second": {"900 K": 3.4e-05}, "third": {"900 K": 1.7e-05}}, "undoped_carriers_of_each_sign_per_cm3": {"900 K": 320000000000000.0}, "fermi_level_below_the_valence_band_top_eV": {"300 K": [-0.06, 0.01, 0.11, 0.33], "600 K": [-0.19, -0.07, 0.08, 0.32], "900 K": [-0.35, -0.17, 0.02, 0.29]}, "conductivity_mass_in_electron_masses": {"300 K": [0.45, 0.48, 0.64, 0.82], "600 K": [0.6, 0.61, 0.69, 0.85], "900 K": [0.71, 0.71, 0.75, 0.91]}, "seebeck_mass_in_electron_masses": {"300 K": [0.51, 0.54, 0.8, 1.5], "600 K": [0.77, 0.8, 0.98, 1.5], "900 K": [1.0, 1.0, 1.1, 1.5]}, "highest_power_factor_over_relaxation_time_1e10_W_per_m_K2_s": {"300 K": 7.0, "600 K": 25, "900 K": 43}, "doping_at_that_power_factor_per_cm3": {"300 K": 1e+21, "600 K": 1e+21, "900 K": 9e+20}, "seebeck_coefficient_at_that_power_factor_microvolt_per_K": {"300 K": 45, "600 K": 87, "900 K": 127}, "with_a_coefficient_of_at_least_100_microvolt_per_K": {"highest_power_factor_over_relaxation_time_1e10_W_per_m_K2_s": {"300 K": 4.7, "600 K": 24}, "doping_at_that_power_factor_per_cm3": {"300 K": 1e+20, "600 K": 7e+20}, "seebeck_coefficient_at_that_power_factor_microvolt_per_K": {"300 K": 100, "600 K": 100}}, "gap_of_these_bands_eV": 1.91}, "structure": {"cell": {"a": 5.88, "b": 5.888, "c": 7.097, "alpha": 114.34, "beta": 113.47, "gamma": 90.9}, "sites": [["Zn", "1a", 0, 0, 0], ["Ga", "1a", 0.7545, 0.2795, 0.5137], ["Al", "1a", 0.5208, 0.5218, 0.9972], ["Te", "1a", 0.1401, 0.1224, 0.7361], ["Te", "1a", 0.3795, 0.8783, 0.2717], ["Te", "1a", 0.9107, 0.4169, 0.2707], ["Se", "1a", 0.6247, 0.6392, 0.7482]], "relaxed_in": "r²SCAN+rVV10", "starting_structure": "a calculated one from the Open Quantum Materials Database"}, "ground_state": {"method": "r²SCAN+rVV10", "program": "dft", "energy_above_hull_meV_per_atom": 27, "magnetic_order": "none"}, "notes_on_the_results": {"notes": ["The bands are r²SCAN's, corrected by a fit to HSE06's own levels at 45 k-points. Near the edges the fit misses a point that is left out of it by about 5 meV, on average.", "The bands have a gap of 1.91 eV, against a gap of 1.50 eV in r²SCAN with spin–orbit coupling.", "Within 0.3 eV of their top, the valence bands have maxima at Γ (one valley) and at Γ (one valley, 0.14 eV lower).", "The undoped values hang on the gap, and the coefficient above all on the assumption that electrons and holes have the same relaxation time. At 900 K they hold only for a perfect crystal, since a real one's defects can outnumber so few carriers. At 900 K the coefficient can be tens of μV/K off, since the sums count no state over 18 kT from the Fermi level. At 300 and 600 K the gap is too wide for the sums to give them.", "The highest power factor is sought among the dopings of 10¹⁷ to 10²¹ per cm³ that give the coefficient the carriers' own sign, and leave the Fermi level within 0.5 eV of the gap. At 300 and 600 K it is still rising at one of those limits. At 300 and 600 K its coefficient is under 100 μV/K in size, so the carriers' own conduction of heat would leave a poor thermoelectric."]}, "run_times": {"this_property": ["r²SCAN single point (7 atoms, 4×4×4 k-mesh): 15 s on 4 vCPUs (AMD EPYC).", "r²SCAN single point (7 atoms, 240 k-points): 15 s on 16 vCPUs (AMD EPYC).", "r²SCAN single point with band energies (7 atoms, 4×4×4 k-mesh, bands at 196 k-points): 14 s on 16 vCPUs (AMD EPYC).", "r²SCAN single point with band energies (7 atoms, 4×4×4 k-mesh, bands at 36 k-points): 26 s on 4 vCPUs (AMD EPYC).", "r²SCAN+SOC single point with band energies, 7 runs (7 atoms, 4×4×4 k-mesh): from 13 s (bands at 35 k-points) to 40 s (bands at 140 k-points) on 16 vCPUs, summing to 2.9 min.", "Gaussian-process model of a hybrid's correction to the bands, 3 runs: 2 to 3 s each on 4 vCPUs (Intel Xeon), summing to 7 s.", "HSE06+SOC single point with band energies, 2 runs (7 atoms, 3×3×3 k-mesh, light settings): 74 s (bands at 13 k-points) and 2.9 min (bands at 18 k-points) on 16 vCPUs.", "BoltzTraP2, band interpolation and Boltzmann transport (7 atoms, 16 bands, 549 irreducible k-points): 11 s on 4 vCPUs (Intel Xeon).", "BoltzTraP2, band interpolation and search for valleys (7 atoms, 16 bands, 549 irreducible k-points): 6 s on 4 vCPUs (Intel Xeon).", "Together these used 2.1 vCPU-hours."]}}